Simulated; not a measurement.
{"formula": "C4H12BrP", "space_group": "P6_3mc", "property": "spin–orbit splittings at the band edges", "method": {"name": "r²SCAN with spin–orbit coupling", "program": "dft", "known_error": "In our tests on 11 semiconductors with no atom heavier than tellurium, r²SCAN's split-off energies were typically 5% under the measured ones (in Carrier and Wei, arXiv:cond-mat/0403409), while its gaps are usually too narrow, and its spin splittings have had only one test against measurement (Sakano et al., arXiv:1205.3005)."}, "notes": ["The bands, and so the gap, were made self-consistent with spin–orbit coupling, with no atom moved.", "The remaining notes are on the crystal's structure and ground state.", "In a crystal of molecules, the gap in r²SCAN+rVV10 was typically 35 to 45% narrower than by G₀W₀ in our tests."], "structure": {"cell": {"a": 6.968, "c": 9.655}, "sites": [["C", "2b", "1/3", "2/3", 0], ["C", "6c", 0.1935, 0.8065, 0.2454], ["H", "6c", 0.1944, 0.8056, 0.3586], ["H", "6c", 0.4187, 0.5813, 0.9628], ["H", "12d", 0.0238, 0.3065, 0.2062], ["P", "2b", "1/3", "2/3", 0.1854], ["Br", "2b", "1/3", "2/3", 0.5936]], "relaxed_in": "r²SCAN+rVV10", "starting_structure": "a measured one from the Crystallography Open Database"}, "values": {"r²SCAN_gap_without_the_coupling_eV": 5.06, "r²SCAN_gap_with_the_coupling_eV": 4.93, "valence_top_at": "K", "conduction_bottom_at": "Γ", "valence_spin_splitting_meV": 20, "conduction_spin_splitting_meV": 0, "conduction_spin_splitting_coefficient_α_eV_Å": "under 0.05"}, "ground_state": {"method": "r²SCAN+rVV10", "program": "dft", "energy_above_hull_meV_per_atom": 0, "magnetic_order": "none"}, "notes_on_the_results": {"notes": ["Without the coupling, neither edge is a threefold level that lies clear of the other bands, so no split-off energy is given.", "Spins at the valence edge: the band's two branches lie 20 meV apart. The edge is a valley away from the k-points at which time reversal makes them meet, so it has no linear coefficient. Of such points the band comes nearest to the edge at M, 14 meV lower, near which its branches part by 2αk, with α of 0.08 eV Å along [2 1 0] and next to nothing across it.", "Spins at the conduction edge: the band's two branches lie within 1 meV of each other. Near Γ they have no splitting that is linear in k, or one with a coefficient under 0.05 eV Å. The fit gives about 0.010, which is too small to be resolved here.", "The remaining notes are on the crystal's structure and ground state.", "Its volume ends 5% smaller than in the measured structure from which it began. The calculation leaves out thermal and zero-point expansion."]}, "run_times": {"this_property": ["r²SCAN single point, 2 runs (36 atoms): 11 s (48 k-points) and 21 s (108 k-points) on 4 vCPUs (AMD EPYC).", "r²SCAN single point with band energies (36 atoms, 48 k-points, bands at 34 k-points): 10 s on 16 vCPUs (AMD EPYC).", "r²SCAN single point with band energies (36 atoms, 48 k-points, bands at 6 k-points): 15 s on 4 vCPUs (AMD EPYC).", "r²SCAN+SOC single point with band energies (36 atoms, 48 k-points, with a search for the band edges over many further k-points): 36 s on 16 vCPUs (AMD EPYC).", "Together these used 15 vCPU-minutes."]}}